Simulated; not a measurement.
{"formula": "CsAcSnS4", "space_group": "P2_1/m", "property": "spin–orbit splittings at the band edges", "method": {"name": "r²SCAN with spin–orbit coupling", "program": "dft", "known_error": "In our tests on 11 semiconductors with no atom heavier than tellurium, r²SCAN's split-off energies were typically 5% under the measured ones (in Carrier and Wei, arXiv:cond-mat/0403409), while its gaps are usually too narrow, and its spin splittings have had only one test against measurement (Sakano et al., arXiv:1205.3005)."}, "notes": ["The bands, and so the gap, were made self-consistent with spin–orbit coupling, with no atom moved.", "The crystal has an inversion, which with time reversal keeps every level twofold, so no band's spins are split.", "Coordinates of k are in the reciprocal axes of the conventional cell.", "The remaining notes are on the crystal's structure and ground state.", "The gap in r²SCAN+rVV10 is typically 20 to 30% too narrow, by our tests."], "values": {"r²SCAN_gap_without_the_coupling_eV": 2.76, "r²SCAN_gap_with_the_coupling_eV": 2.76, "valence_top_at": "Γ", "conduction_bottom_at": "zone-boundary point k = (0.5, 0, 0)", "valence_spin_splitting_meV": 0, "valence_spin_splitting_coefficient_α_eV_Å": 0, "conduction_spin_splitting_meV": 0, "conduction_spin_splitting_coefficient_α_eV_Å": 0}, "structure": {"cell": {"a": 7.047, "b": 6.95, "c": 9.47, "beta": 108}, "sites": [["Cs", "2e", 0.2355, 0.25, 0.4381], ["Ac", "2e", 0.2654, 0.25, 0.9456], ["Sn", "2e", 0.7161, 0.25, 0.8199], ["S", "2e", 0.917, 0.25, 0.6614], ["S", "2e", 0.9218, 0.25, 0.0747], ["S", "4f", 0.488, 0.5129, 0.7888]], "relaxed_in": "r²SCAN+rVV10", "starting_structure": "a calculated one from the Alexandria database"}, "ground_state": {"method": "r²SCAN+rVV10", "program": "dft", "energy_above_hull_meV_per_atom": 5, "magnetic_order": "none"}, "notes_on_the_results": {"notes": ["Without the coupling, neither edge is a threefold level that lies clear of the other bands, so no split-off energy is given."]}, "run_times": {"this_property": ["r²SCAN single point, 2 runs (14 atoms): 39 s (24 k-points) and 66 s (90 k-points) on 4 vCPUs (Intel Xeon).", "r²SCAN single point with band energies (14 atoms, 24 k-points, bands at 76 k-points): 32 s on 16 vCPUs (Intel Xeon).", "r²SCAN single point with band energies (14 atoms, 24 k-points, bands at 22 k-points): 48 s on 4 vCPUs (Intel Xeon).", "r²SCAN+SOC single point with band energies (14 atoms, 24 k-points, with a search for the band edges over many further k-points): 18 min on 16 vCPUs (Intel Xeon).", "Together these used 5.1 vCPU-hours."]}}